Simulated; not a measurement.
{"formula": "Ca3PdAg2", "space_group": "P4/mmm", "property": "surface energy and work function", "of": {"face": "(0 0 1)", "terminations": ["Ca, with Pd at 1.68 Å beneath it as cut", "Ag, with Ca at 1.88 Å and Ag at 3.76 Å beneath it as cut"]}, "method": {"name": "r²SCAN on a slab", "program": "dft", "known_error": "In our r²SCAN tests, work functions were 0.2 eV too low on average and up to 0.7 (37 faces of 16 crystals), and five elements' mean surface energies within 21% of measurement; compounds' are untested."}, "notes": ["The surface stress is rough: in our test on one face of a metal, it went from 0.8 to 1.9 N/m with the mesh and the thickness.", "The cut breaks 30.3 Ca–Ag (3.17 Å), 7.6 Ca–Ca (3.74 Å) and 7.6 Pd–Ag (3.54 Å) bonds per nm², for the two new faces together.", "The slab's two sides differ, so its energy and stress are their means, and any pair of numbers is in the order of the terminations.", "The slab is bare and stoichiometric. A learned potential (PET-OMat) chose its cut and starting positions, from which r²SCAN relaxed it, with its middle held. A reconstruction may have been missed, and no other thickness was tried."], "structure": {"cell": {"a": 3.631, "c": 10.836}, "sites": [["Ca", "1a", 0, 0, 0], ["Ca", "2g", 0, 0, 0.3452], ["Pd", "1d", 0.5, 0.5, 0.5], ["Ag", "2h", 0.5, 0.5, 0.1735]], "relaxed_in": "r²SCAN", "starting_structure": "a calculated one from the Alexandria database", "slab": {"atoms": 6, "thickness_A": 10.8, "surface_cell": {"a": 3.63, "b": 3.63, "gamma": 90.0}}}, "values": {"mean_surface_energy_J_per_m2": 0.79, "work_function_eV": [2.81, 3.79], "mean_tensile_surface_stress_averaged_over_directions_N_per_m": 0.3, "outer_atoms_move_out_from_slab_middle_A": [{"Ca": -0.03}, {"Ag": -0.16}]}, "ground_state": {"method": "r²SCAN", "program": "dft", "energy_above_hull_meV_per_atom": 27, "magnetic_order": "none"}, "run_times": {"this_property": ["The learned potential PET-OMat, first guess at the structure, which DFT may not use (6 atoms): 9 s on 4 vCPUs (AMD EPYC).", "The learned potential PET-OMat, screening and relaxations of candidate slabs, 3 runs (at most 112 atoms): from 23 s (1 face) to 2.7 min (14 faces) on 16 vCPUs, summing to 3.7 min.", "r²SCAN relaxation in a fixed cell, 2 runs (30 atoms, cell with vacuum, 4 steps): 75 s (30 k-points) and 3.0 min (40 k-points) on 16 vCPUs (Intel Xeon).", "r²SCAN relaxation in a fixed cell (6 atoms, 100 k-points, cell with vacuum, 5 steps): 28 s on 4 vCPUs (Intel Xeon).", "r²SCAN single point, 2 runs (30 atoms, cell with vacuum): 63 s (75 k-points) and 97 s (60 k-points) on 16 vCPUs (Intel Xeon).", "r²SCAN single point, 4 runs (6 atoms): from 38 s (225 k-points, cell with vacuum) to 87 s (1,560 k-points) on 4 vCPUs (Intel Xeon), summing to 3.9 min.", "Together these used 3.1 vCPU-hours.", "These runs were for 3 cuts of its faces together."]}}